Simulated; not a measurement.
{"formula": "YTe3", "space_group": "Cmcm", "property": "relaxed structure and ground state", "method": {"name": "BEEF-vdW", "program": "VASP 6.6.1", "in_general": "The crystal is relaxed with density functional theory in VASP, a plane-wave PAW code, using BEEF-vdW, a nonlocal van der Waals functional that was trained on molecules, solids and surfaces, with spin. DFT starts from a learned potential's guess (PET-MAD or PET-OMat) where that lies near the starting structure, and from the starting structure too where the guess goes far. A few collinear magnetic orders are tried wherever a moment survives, and the relaxation keeps the starting symmetry unless such an order lowers it. All this is at 0 K, for perfectly ordered crystals, without zero-point energy, spin–orbit coupling or a Hubbard U. VASP gives the energies, forces and stresses, and our own optimiser moves the atoms and the cell, with the stress corrected for the finite cutoff."}, "structure": {"cell": {"a": 4.362, "b": 26.407, "c": 4.362}, "sites": [["Y", "4c", 0, 0.1716, 0.25], ["Te", "4c", 0, 0.2933, 0.25], ["Te", "4c", 0, 0.5756, 0.25], ["Te", "4c", 0, 0.9245, 0.25]], "relaxed_in": "BEEF-vdW", "starting_structure": "a calculated one from the Materials Project", "before_relaxation": {"space_group": "Cmcm", "cell": {"a": 4.337, "b": 26.363, "c": 4.338}, "sites": [["Y", "4c", 0, 0.1716, 0.25], ["Te", "4c", 0, 0.2932, 0.25], ["Te", "4c", 0, 0.5756, 0.25], ["Te", "4c", 0, 0.9244, 0.25]]}}, "values": {"volume_Å3_per_atom": 31.41, "density_g_per_cm3": 6.23, "formation_energy_eV_per_atom": -0.897, "band_gap_eV": 0.0, "magnetic_order": "none"}, "notes_on_the_results": {"notes": ["Relaxed YTe₃: space group Cmcm, 8 atoms in the primitive cell, 31.41 Å³ per atom, 6.23 g/cm³", "Neighbours: Y has 9 Te at 3.21 to 3.35 Å. Te1 has 5 Y (1 at 3.21 and 4 at 3.22 Å). Te2 has 4 Te at 3.08 Å and 2 Y at 3.34 Å. Te3 has 4 Te at 3.08 Å and 2 Y at 3.35 Å.", "The strongest bonds, judged by their lengths, form layers, and the shortest contact between those is Te–Te at 4.54 Å.", "Formation energy: −0.897 eV per atom, from hcp Y (space group P6_3/mmc) and trigonal Te (space group P3_121).", "Magnetism: no moments. No lower state came from starting with parallel spins.", "Band gap (BEEF-vdW): none, so it is a metal. The density of states at the Fermi level, averaged over about 0.1 eV, is 0.23 per eV per atom."]}, "run_times": {"this_calculation": ["VASP, BEEF-vdW single point, 3 runs (8 atoms, light settings): from 37 s (96 k-points) to 60 s (96 k-points, spin-polarised) on 16 vCPUs, summing to 2.4 min.", "The learned potential PET-OMat, finite-difference Hessian to precondition DFT's relaxation, 2 runs (8 atoms): 8 to 10 s each on 4 vCPUs (AMD EPYC).", "VASP, BEEF-vdW relaxation, 2 runs (8 atoms): 5.6 min (243 k-points, 5 steps) and 9.4 min (96 k-points, 6 steps) on 16 vCPUs (AMD EPYC).", "VASP, BEEF-vdW single point with band energies (8 atoms, 243 k-points, bands at 114 k-points): 4.8 min on 16 vCPUs (AMD EPYC).", "Together these used 5.9 vCPU-hours."]}}